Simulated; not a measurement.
{"formula": "PbHfSi2O7", "space_group": "C2", "property": "Bader charges", "method": {"name": "r²SCAN, with Bader's analysis of the density", "program": "our DFT code", "known_error": "In our tests on over 100 crystals, our DFT code's and VASP's mean charges of an element differed by 0.01 e in the median, and by about 0.3 e at most, in perchlorates, where our DFT code's match a calculation with all the electrons."}, "notes": ["Sites are numbered by element in the order of the structure's list, and are given only where an element's atoms differ by 0.05 e or more.", "A Bader charge is not an oxidation state: in a salt it's usually smaller, and in an alloy it also counts how the atoms share the space.", "Our own script averages the atoms' charges, and gives any maximum of the density on a bond between two like atoms of a non-metal or metalloid to those atoms.", "The values leave out spin–orbit coupling.", "The remaining notes are on the crystal's structure and ground state.", "The gap in r²SCAN is typically 20 to 30% too narrow, by our tests.", "With spin–orbit coupling a gap in r²SCAN is usually too narrow, so it needn't be nearer the real one than the gap without."], "values": {"mean_charges_e": {"Pb": 1.49, "Hf": 2.79, "Si": 3.32, "O": -1.56}, "charges_of_unlike_sites_e": {"O1": -1.69, "O2": -1.55, "O3": -1.55, "O4": -1.53}, "mean_basin_volumes_Å3": {"Pb": 20.6, "Hf": 10.3, "Si": 2.8, "O": 15.1}}, "structure": {"cell": {"a": 7.06, "b": 8.738, "c": 4.685, "beta": 100.12}, "sites": [["Pb", "2a", 0, 0, 0], ["Hf", "2a", 0, 0.6021, 0], ["Si", "4c", 0.2084, 0.2796, 0.4261], ["O", "2b", 0, 0.218, 0.5], ["O", "4c", 0.1389, 0.7838, 0.2732], ["O", "4c", 0.1717, 0.4399, 0.2458], ["O", "4c", 0.2152, 0.6482, 0.7727]], "relaxed_in": "r²SCAN", "starting_structure": "a calculated one from the Open Quantum Materials Database"}, "ground_state": {"method": "r²SCAN", "program": "our DFT code", "energy_above_hull_meV_per_atom": 45, "magnetic_order": "none"}, "run_times": {"this_property": ["Our DFT code, r²SCAN single point with Bader charges (11 atoms, 288 k-points): 32 s on 4 vCPUs (Intel Xeon)."]}}